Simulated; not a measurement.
{"formula": "Tl5InCl6", "space_group": "C2/m", "property": "refractive index and optical absorption", "method": {"name": "r²SCAN+rVV10 by independent particles, moved to HSE06's gap, without excitons, local fields, phonons or spin–orbit coupling", "program": "dft", "known_error": "In our tests on 54 crystals with direct gaps over 1.2 eV, it missed the refractive index measured below the gap by 3% on average, while Abbe numbers were about a quarter too high, and absorption near the edge was often only half the measured."}, "notes": ["The onsets share the error of HSE06's gap. In our tests on ten halides of Tl or Pb, HSE06 without spin–orbit coupling missed the measured gap by 0.3 eV on average, either way.", "In our tests on five halides of Tl or Pb, HSE06's gap with the coupling was 0.4 to 1.0 eV narrower than the measured one.", "The remaining notes are on the crystal's structure and ground state.", "Without spin–orbit coupling, the gap in r²SCAN+rVV10 of a halide of Tl or Pb is typically about 10% too narrow.", "With spin–orbit coupling a gap in r²SCAN+rVV10 is usually too narrow, so it needn't be nearer the real one than the gap without."], "caution": "Some of these results are doubtful; see the notes after them.", "structure": {"cell": {"a": 7.784, "b": 13.482, "c": 7.787, "beta": 109.47}, "sites": [["Tl", "2a", 0, 0, 0], ["Tl", "4g", 0, 0.3325, 0], ["Tl", "4h", 0, 0.1663, 0.5], ["In", "2d", 0, 0.5, 0.5], ["Cl", "4i", 0.2519, 0, 0.7504], ["Cl", "8j", 0.2486, 0.3341, 0.7487]], "relaxed_in": "r²SCAN+rVV10", "starting_structure": "a calculated one from the Alexandria database"}, "values": {"refractive_index_at_long_wavelengths": 2.13, "electronic_permittivity": 4.52, "refractive_index_at_589_nm": 2.25, "birefringence_at_long_wavelengths": 0.0, "birefringence_at_589_nm": 0.001, "abbe_number": null, "onset_of_direct_absorption_at_1_per_μm_eV": 2.7, "onset_above_band_gap_eV": 0.03, "onset_of_direct_absorption_at_10_per_μm_eV": 3.64, "direct_absorption_at_589_nm_per_μm": 0, "efficiency_of_an_ideal_solar_cell_0.5_μm_thick_by_direct_absorption_percent": 8.7}, "ground_state": {"method": "r²SCAN+rVV10", "program": "dft", "energy_above_hull_meV_per_atom": 55, "magnetic_order": "none"}, "notes_on_the_results": {"notes": ["Every transition is moved up by 0.51 eV, which makes the least direct gap 2.67 eV, as in HSE06. That is also its band gap.", "The transition across r²SCAN+rVV10's least direct gap, at Γ, is allowed: its Kane energy 2|p|²/m is 1.44 eV, as a mean over polarisations.", "The polarisations' onsets lie close together: their spread, from where one reaches 1 per μm to where all do, is 0.01 eV.", "Up to 10 eV, the mean ε₂, smoothed by 0.1 eV, has peaks of 8.1 at 5.8 eV and 4.7 at 7.9 eV.", "The mean index rises by 0.1314 from 656 to 486 nm, for an Abbe number of 9.5, which doesn't count, since the crystal absorbs at or near those wavelengths.", "Sunlight (AM1.5G) offers 4.3 mA/cm² above the band gap of 2.67 eV, of which a film 500 nm thick on a mirror, with no reflection at its front, absorbs 4.0. With only the radiative loss of a perfect absorber with that gap, a film's efficiency would be 8.7%.", "Spin–orbit coupling, which is left out, narrows the least direct gap by 0.18 eV, and may move the onsets by as much."]}, "run_times": {"this_property": ["HSE06 single point with band energies (12 atoms, 3×3×3 k-mesh, bands at 2 k-points): 25 s on 16 vCPUs (Intel Xeon).", "r²SCAN+rVV10 single point with independent-particle optics (12 atoms, 60 k-points, 127 bands, k·p interpolation between the k-points): 2.2 min on 4 vCPUs (Intel Xeon).", "r²SCAN+rVV10 single point with independent-particle optics (12 atoms, 60 k-points, 1 k-point for the optics, 24 empty bands): 45 s on 4 vCPUs (Intel Xeon).", "Together these used 18 vCPU-minutes."]}}